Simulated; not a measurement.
{"material": "amorphous SiO₂/largely crystalline HfO₂ with an oxide layer of 75% Ti and 25% Ga", "family": "dipole layers between amorphous silica and largely crystalline hafnia", "design": {"dopant": "Ga", "codopant": "Ti", "share": 75}, "added_cations_1e14_per_cm2": {"Ga": 1.81, "Ti": 5.44}, "method": "Learned potentials made this structure. NEP89 quenched the two films, and PET-MAD relaxed them, and then, with every mass set to 25 u, melted the middle of the stack at 5000 K, held it at 3200 K for 4.5 ps, cooled it to 1400 K in 9 ps and then to 100 K, and relaxed it. r²SCAN at 500 eV (PAW, Γ point, dipole correction) then relaxed it for up to 12 steps, towards 0.12 eV/Å. Atoms tagged 0 stayed where the potentials put them, and those tagged 2 moved as one body. The undoped stacks' and crystalline oxides' values were calculated beforehand in the DFT code, with the same PAW files. A threshold shift is the vacuum step of a blank, which is the same stack with a layer of HfO₂, less this stack's.", "check_against_measurements": "This method missed its check: for six elements, differences between mean shifts were 0.32 V off, where 0.25 was allowed and predicting no change gives 0.44. That supports a large change's direction, and not its size. The other quantities are unchecked. No measured shift was compared for Ga. Measured with Ti alone, in other stacks: about +0.25 V for 1 nm of its oxide (Maeng et al., Applied Physics Letters 96, 082905, 2010).", "limits": "There is no silicon channel, gate metal or fixed charge, and the layer was put at the interface by hand. The potentials have no explicit long-range electrostatics. PET-MAD's energies favour large dipoles more than r²SCAN's do, so it probably exaggerates differences between layers. The slab's free faces can set its gap. The melt's height is fixed by an assumed volume for each oxide, which the added thickness mostly repeats.", "note": "This is one small glass. Its step scatters from glass to glass by 0.6 to 1.2 V, depending on the layer, so only the mean of many is a prediction. A state's shares are as the DFT code divides it among the atoms, and another division would give other shares.", "zero_of_the_shifts": "The blank only adds HfO₂ to HfO₂, which should shift nothing, yet its vacuum step lies 0.26 ± 0.05 V from that of the stack with no layer, for an unknown cause. So the zero of these shifts is unsure by about that much, and those from the blank were mostly more negative than the measured ones.", "threshold_shift_of_all_cells_V": {"mean": 0.003, "standard_error": 0.065, "cells": 126, "mean_from_the_stack_with_no_layer": 0.259}, "r2SCAN": {"vacuum_step_hafnia_less_silica_eV": -1.489, "slab_gap_eV": 2.911, "highest_filled_state_shares": {"O": 0.95, "Si": 0.0, "Hf": 0.05, "Ti": 0.0, "Ga": 0.0}, "lowest_empty_state_shares": {"O": 0.22, "Si": 0.0, "Hf": 0.06, "Ti": 0.72, "Ga": 0.01}, "threshold_shift_V": 0.028, "largest_force_left_eV_per_angstrom": 0.09, "dopants": {"Ga": {"effective_coordination_number": 3.94, "oxygen_bond_angstrom": 1.851, "share_of_its_oxygens_on_Si": 0.29, "share_of_its_oxygens_on_Hf": 0.29}, "Ti": {"effective_coordination_number": 3.9, "oxygen_bond_angstrom": 1.846, "share_of_its_oxygens_on_Si": 0.35, "share_of_its_oxygens_on_Hf": 0.52}}, "Si_O_Si_bridges": 41, "oxygens_on_one_Si": 14, "O_O_bonds": 0}, "structure_from_the_learned_potentials": {"cell_angstrom": [10.5, 10.5, 29.0], "elements": "O Si O O O O O O O O O O O Si Si Si O O Si Si O O O O Si Si O Si Si O Si O Si O O O O Si O Si Si O O O Si O O O O O Si O O O O O O O Si O Si O Si O O Si Si Si Si O O O Hf O O Hf Hf O O O O O O O O O O O O Hf O O O Hf O Hf O O O O O O Hf O Hf O O Hf Hf Hf O O Hf O O O Hf Hf O O O O Hf O Hf Hf O Hf O Hf O Hf O O Hf Hf O O O Hf O O O Hf Ti Ga O Ti O O Ti O O O O O O O O Ti Ti O Ga O O O Ti", "tags": "01100111000100001100110111110001100100111000001010010110000111100011001111121122222111212221111211212221112211212222112211212122112221122211121211111111111111111111111", "positions_angstrom": [[9.02, 7.674, 6.184], [9.804, 8.017, 11.539], [3.096, 7.589, 10.802], [6.569, 7.898, 8.794], [5.704, 0.952, 7.836], [2.578, 9.08, 12.87], [7.16, 6.308, 12.938], [2.85, 1.677, 9.75], [7.184, 9.766, 6.246], [5.627, 4.313, 5.618], [6.888, 3.154, 7.503], [1.225, 2.915, 11.171], [9.786, 10.264, 6.144], [10.114, 6.482, 6.522], [3.222, 9.884, 6.464], [6.782, 3.162, 5.875], [9.727, 9.476, 12.295], [0.476, 9.584, 14.704], [4.653, 4.762, 6.884], [9.652, 3.538, 6.159], [5.764, 6.131, 10.541], [0.49, 7.791, 10.455], [3.261, 10.345, 8.016], [5.874, 2.711, 9.862], [5.898, 5.672, 12.089], [1.82, 6.951, 10.043], [2.038, 9.886, 10.335], [3.057, 6.308, 17.392], [9.175, 4.836, 8.781], [6.327, 1.685, 5.384], [5.993, 0.391, 6.312], [7.012, 10.103, 10.243], [3.099, 9.114, 11.322], [0.166, 2.249, 6.017], [3.303, 5.57, 6.459], [10.478, 4.385, 12.696], [5.41, 5.811, 7.85], [2.508, 6.942, 6.876], [4.577, 9.752, 11.201], [5.5, 2.819, 11.428], [7.711, 8.835, 9.489], [2.224, 7.022, 8.469], [3.272, 8.268, 6.384], [9.987, 6.098, 8.114], [8.67, 9.215, 6.675], [1.891, 0.118, 5.843], [8.462, 7.956, 10.63], [4.352, 3.371, 7.72], [5.946, 1.37, 12.046], [10.084, 5.055, 5.712], [0.534, 0.724, 6.546], [9.736, 4.37, 10.202], [1.067, 7.062, 6.165], [2.63, 1.18, 12.521], [6.232, 4.064, 12.121], [8.748, 9.251, 8.296], [8.274, 3.358, 5.303], [9.363, 3.619, 7.742], [5.638, 2.512, 8.309], [3.923, 3.152, 11.562], [6.057, 10.304, 11.546], [4.47, 6.06, 12.749], [0.523, 4.348, 11.148], [4.597, 10.316, 5.744], [0.81, 0.624, 8.176], [6.348, 6.304, 9.05], [2.656, 2.199, 11.278], [9.829, 10.211, 13.732], [2.168, 0.381, 9.066], [7.698, 5.417, 9.045], [6.711, 9.516, 12.799], [1.582, 5.452, 10.637], [7.172, 7.361, 18.185], [5.708, 8.757, 17.831], [7.124, 8.667, 19.963], [1.89, 0.766, 23.264], [1.881, 9.893, 19.315], [0.059, 3.772, 20.105], [3.638, 7.165, 23.696], [3.638, 9.972, 23.637], [7.137, 9.974, 23.644], [7.14, 1.915, 23.695], [3.639, 4.723, 23.642], [0.725, 9.542, 17.479], [7.304, 3.517, 20.004], [9.166, 6.499, 18.344], [8.879, 4.769, 21.688], [1.647, 1.27, 19.357], [8.888, 7.491, 21.881], [8.888, 0.769, 23.267], [5.387, 10.017, 21.683], [1.459, 6.576, 17.615], [3.75, 5.876, 18.784], [5.279, 9.838, 19.461], [0.093, 9.021, 19.996], [1.889, 6.017, 23.269], [3.03, 0.141, 15.258], [9.353, 0.951, 18.5], [8.878, 10.018, 21.683], [7.344, 7.742, 15.707], [7.137, 4.725, 23.65], [5.388, 4.769, 21.688], [5.39, 0.768, 23.268], [4.89, 8.461, 14.6], [5.378, 4.804, 19.426], [3.558, 8.897, 20.069], [3.639, 1.913, 23.694], [0.14, 3.354, 22.169], [1.887, 3.202, 19.458], [10.36, 7.605, 17.146], [1.886, 4.765, 21.686], [7.94, 1.542, 16.499], [3.641, 8.603, 22.166], [1.89, 2.238, 21.877], [5.389, 7.49, 21.883], [1.886, 10.014, 21.682], [3.856, 6.717, 14.493], [8.855, 4.89, 19.604], [0.137, 9.973, 23.634], [0.14, 7.165, 23.694], [9.005, 3.683, 17.948], [10.48, 4.097, 15.084], [0.14, 8.602, 22.165], [1.545, 3.748, 17.665], [7.139, 3.358, 22.172], [8.77, 9.89, 19.58], [7.14, 7.167, 23.697], [3.64, 3.354, 22.168], [5.761, 3.286, 17.965], [7.511, 2.262, 18.337], [0.141, 1.914, 23.694], [8.888, 6.019, 23.272], [5.391, 2.241, 21.883], [7.077, 6.038, 19.795], [5.596, 4.361, 16.18], [5.39, 6.018, 23.273], [8.889, 2.242, 21.881], [0.138, 4.723, 23.64], [5.66, 5.928, 14.941], [4.284, 9.58, 16.387], [3.588, 5.28, 16.181], [1.889, 7.488, 21.879], [3.797, 3.48, 20.041], [7.138, 8.608, 22.169], [7.514, 6.138, 14.754], [10.494, 3.452, 16.803], [6.884, 0.66, 19.362], [2.0, 0.043, 13.841], [9.77, 6.711, 15.445], [6.042, 5.814, 17.621], [9.766, 0.263, 16.769], [8.716, 8.942, 17.728], [8.227, 2.422, 13.774], [0.131, 1.149, 13.453], [0.123, 1.643, 16.246], [8.508, 10.264, 14.697], [3.443, 7.73, 16.597], [5.676, 2.675, 15.106], [1.872, 6.368, 14.206], [0.22, 5.878, 14.056], [6.657, 9.091, 14.571], [9.973, 6.924, 12.714], [9.977, 2.87, 13.772], [6.002, 10.48, 15.521], [7.588, 4.627, 15.656], [3.804, 10.48, 18.15], [7.093, 1.615, 14.881]]}, "structure_after_r2SCAN": {"cell_angstrom": [10.5, 10.5, 29.0], "elements": "O Si O O O O O O O O O O O Si Si Si O O Si Si O O O O Si Si O Si Si O Si O Si O O O O Si O Si Si O O O Si O O O O O Si O O O O O O O Si O Si O Si O O Si Si Si Si O O O Hf O O Hf Hf O O O O O O O O O O O O Hf O O O Hf O Hf O O O O O O Hf O Hf O O Hf Hf Hf O O Hf O O O Hf Hf O O O O Hf O Hf Hf O Hf O Hf O Hf O O Hf Hf O O O Hf O O O Hf Ti Ga O Ti O O Ti O O O O O O O O Ti Ti O Ga O O O Ti", "tags": "01100111000100001100110111110001100100111000001010010110000111100011001111121122222111212221111211212221112211212222112211212122112221122211121211111111111111111111111", "positions_angstrom": [[9.02, 7.674, 6.184], [9.791, 8.075, 11.514], [3.089, 7.635, 10.801], [6.569, 7.898, 8.794], [5.704, 0.952, 7.836], [2.606, 9.106, 12.894], [7.155, 6.349, 12.852], [2.895, 1.669, 9.719], [7.184, 9.766, 6.246], [5.627, 4.313, 5.618], [6.888, 3.154, 7.503], [1.231, 2.929, 11.066], [9.786, 10.264, 6.144], [10.114, 6.482, 6.522], [3.222, 9.884, 6.464], [6.782, 3.162, 5.875], [9.769, 9.55, 12.246], [0.416, 9.708, 14.672], [4.653, 4.762, 6.884], [9.652, 3.538, 6.159], [5.719, 6.132, 10.514], [0.484, 7.799, 10.449], [3.261, 10.345, 8.016], [5.882, 2.727, 9.857], [5.871, 5.699, 12.061], [1.826, 6.979, 10.036], [2.015, 9.915, 10.352], [3.05, 6.571, 17.288], [9.175, 4.836, 8.781], [6.327, 1.685, 5.384], [5.993, 0.391, 6.312], [6.984, 10.151, 10.179], [3.092, 9.155, 11.33], [0.166, 2.249, 6.017], [3.303, 5.57, 6.459], [10.603, 4.454, 12.661], [5.41, 5.811, 7.85], [2.508, 6.942, 6.876], [4.565, 9.796, 11.188], [5.49, 2.849, 11.413], [7.692, 8.861, 9.472], [2.224, 7.022, 8.469], [3.272, 8.268, 6.384], [9.987, 6.098, 8.114], [8.67, 9.215, 6.675], [1.891, 0.118, 5.843], [8.443, 8.014, 10.628], [4.352, 3.371, 7.72], [5.941, 1.399, 12.033], [10.084, 5.055, 5.712], [0.534, 0.724, 6.546], [9.743, 4.4, 10.205], [1.067, 7.062, 6.165], [2.62, 1.199, 12.456], [6.203, 4.096, 12.113], [8.748, 9.251, 8.296], [8.274, 3.358, 5.303], [9.363, 3.619, 7.742], [5.638, 2.512, 8.309], [3.913, 3.184, 11.535], [6.054, 10.342, 11.498], [4.459, 6.124, 12.734], [0.565, 4.374, 11.101], [4.597, 10.316, 5.744], [0.81, 0.624, 8.176], [6.348, 6.304, 9.05], [2.66, 2.226, 11.222], [9.801, 10.344, 13.657], [2.168, 0.381, 9.066], [7.698, 5.417, 9.045], [6.746, 9.519, 12.704], [1.624, 5.471, 10.598], [7.169, 7.613, 18.076], [5.715, 9.014, 17.715], [7.117, 8.938, 19.856], [1.879, 1.074, 23.152], [1.876, 10.171, 19.223], [0.054, 4.054, 19.992], [3.628, 7.473, 23.583], [3.628, 10.28, 23.524], [7.127, 10.282, 23.532], [7.13, 2.223, 23.582], [3.628, 5.03, 23.529], [0.729, 9.803, 17.388], [7.299, 3.799, 19.892], [9.165, 6.759, 18.232], [8.868, 5.077, 21.576], [1.655, 1.547, 19.24], [8.877, 7.798, 21.768], [8.877, 1.076, 23.154], [5.377, 10.325, 21.57], [1.447, 6.828, 17.498], [3.75, 6.158, 18.68], [5.284, 10.109, 19.346], [0.087, 9.308, 19.898], [1.878, 6.324, 23.156], [2.971, 0.344, 15.198], [9.353, 1.212, 18.401], [8.867, 10.325, 21.57], [7.39, 7.968, 15.601], [7.126, 5.032, 23.537], [5.377, 5.076, 21.575], [5.379, 1.075, 23.156], [4.901, 8.692, 14.547], [5.38, 5.074, 19.313], [3.554, 9.184, 19.96], [3.628, 2.221, 23.582], [0.129, 3.661, 22.056], [1.887, 3.482, 19.36], [10.356, 7.842, 17.014], [1.876, 5.072, 21.574], [7.902, 1.795, 16.402], [3.63, 8.91, 22.053], [1.879, 2.546, 21.764], [5.378, 7.798, 21.77], [1.876, 10.321, 21.569], [3.853, 6.953, 14.402], [8.849, 5.159, 19.495], [0.126, 10.28, 23.522], [0.129, 7.473, 23.582], [8.996, 3.932, 17.852], [10.423, 4.272, 15.019], [0.129, 8.91, 22.052], [1.548, 3.991, 17.56], [7.128, 3.666, 22.059], [8.753, 10.154, 19.473], [7.13, 7.474, 23.584], [3.629, 3.661, 22.056], [5.753, 3.544, 17.856], [7.497, 2.526, 18.225], [0.13, 2.221, 23.581], [8.877, 6.327, 23.159], [5.381, 2.548, 21.77], [7.07, 6.321, 19.695], [5.569, 4.592, 16.072], [5.379, 6.326, 23.16], [8.878, 2.549, 21.768], [0.127, 5.031, 23.527], [5.676, 6.21, 14.895], [4.291, 9.83, 16.295], [3.585, 5.539, 16.087], [1.878, 7.795, 21.766], [3.796, 3.767, 19.932], [7.128, 8.915, 22.056], [7.527, 6.32, 14.66], [10.485, 3.664, 16.736], [6.89, 0.923, 19.257], [1.967, 0.12, 13.792], [9.766, 6.854, 15.382], [6.052, 6.059, 17.515], [9.791, 0.483, 16.706], [8.724, 9.204, 17.621], [8.223, 2.616, 13.673], [0.113, 1.264, 13.369], [0.113, 1.874, 16.134], [8.471, 10.47, 14.588], [3.426, 7.994, 16.51], [5.641, 2.924, 14.977], [1.863, 6.543, 14.157], [0.232, 5.996, 14.017], [6.674, 9.304, 14.509], [9.892, 6.981, 12.69], [9.984, 2.993, 13.724], [5.98, 10.733, 15.404], [7.566, 4.808, 15.562], [3.845, 10.769, 18.044], [7.06, 1.859, 14.791]]}, "run_times": ["melt and quench of 2 cells with the learned potential PET-MAD, 64 runs (167 atoms): 2,525 to 5,817 s each on 4 vCPUs (AMD EPYC, Intel Xeon).", "r²SCAN relaxation, 128 runs (167 atoms): 104 to 1,191 s each on 16 vCPUs (AMD EPYC, Intel Xeon).", "HSE06 single point, 4 runs (167 atoms): 773 to 1,158 s each on 16 vCPUs (Intel Xeon)."]}